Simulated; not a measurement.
{"formula": "MgHf4N5", "space_group": "I4/m", "property": "plasma frequency and Fermi velocity", "method": {"name": "r²SCAN", "program": "The DFT code and BoltzTraP2 26.3.1", "known_error": "In our tests on 28 metals, its plasma frequencies missed the measured ones by 13% in the median and were mostly too high, most of all in the magnets Fe and FeSn, at 1.7 and 2.6 times the measured."}, "notes": ["BoltzTraP2 interpolated the bands from 644 irreducible k-points. The sums over the Fermi surface are at 300 K, without spin–orbit coupling. The plasma frequency is Drude's, unscreened. All electrons are taken to have one mean free path λ, which isn't calculated. Correlations that make electrons heavier are left out."], "structure": {"cell": {"a": 7.115, "c": 4.48}, "sites": [["Mg", "2a", 0, 0, 0], ["Hf", "8h", 0.2015, 0.3958, 0], ["N", "2b", 0, 0, 0.5], ["N", "8h", 0.0962, 0.7022, 0]], "relaxed_in": "r²SCAN", "starting_structure": "a calculated one from the Open Quantum Materials Database"}, "values": {"plasma_frequency_eV": 6.21, "rms_fermi_velocity_1e5_m_per_s": 9.68, "resistivity_times_mean_free_path_1e-16_ohm_m2": 12.5, "lowest_plasma_frequency_eV": 5.27, "highest_plasma_frequency_eV": 7.76, "resistivity_times_mean_free_path_along_best_axis_1e-16_ohm_m2": 8.15, "resistivity_times_mean_free_path_along_worst_axis_1e-16_ohm_m2": 17.1}, "ground_state": {"method": "r²SCAN", "program": "dft", "energy_above_hull_meV_per_atom": 17, "magnetic_order": "none"}, "notes_on_the_results": {"notes": ["The plasma frequency is 5.27 eV in the ab plane and 7.76 along c, with a root mean square of 6.21.", "The resistivity times λ is 17.1 × 10⁻¹⁶ Ω m² in the ab plane and 8.15 along c, with a harmonic mean of 12.5."]}, "run_times": {"this_property": ["r²SCAN single point with band energies (10 atoms, 384 k-points, bands at 112 k-points): 17 s on 4 vCPUs (AMD EPYC).", "r²SCAN single point with band energies, 4 runs (10 atoms, 384 k-points): from 8 s (bands at 282 k-points) to 11 s (bands at 644 k-points) on 16 vCPUs (AMD EPYC), summing to 39 s.", "BoltzTraP2, band interpolation and Boltzmann transport, 3 runs (10 atoms, 5 bands): from 9 s (644 irreducible k-points) to 11 s (112 irreducible k-points) on 4 vCPUs (AMD EPYC), summing to 30 s.", "Together these used 14 vCPU-minutes."]}}